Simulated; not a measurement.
{"formula": "ScCuBeP2", "space_group": "P3m1", "property": "orbital make-up of the electronic states", "method": {"name": "r²SCAN, with Löwdin's projections of the states", "program": "our DFT code", "known_error": "In our tests on 61 crystals, our DFT code and VASP agreed within 0.05 eV on a centre and 1 point on a share nine times in ten, but another choice of orbitals often changes a share by 10 to 60% of itself, and typically moves a centre by 0.1 eV, or by 0.3 for an early metal's d and 0.7 for a metal's p."}, "notes": ["Our DFT code projects the states on free atoms' orbitals, made orthogonal by Löwdin's method, and our own script averages over energy, so counts and shares are approximate.", "A shell's centre is the mean energy of the middle 80% of its filled states, over all its element's atoms, and its marks are the means around their 10% and 90% points. Its count includes its share of the bonds, so a formally empty shell has one too.", "Energies are from the Fermi level, and states are counted down to −12 eV, or −17 for Sc 3d and P 3p. A shell may have gaps between its marks, so its centre is a mean and needn't be a level. Weight in a distant band can pull a mark far out, and the centre too.", "Densities of states are of both spins, and are converged to about 5%, except beside narrow peaks and in dips. Those at the Fermi level are averaged over about 0.1 eV, so beside a steep edge they take in its tail.", "The rest of the states lies in shells that aren't named, such as most elements' outer s, or in no orbital, as between the atoms. Most metals' empty p shells aren't projected on, so their neighbours' counts and shares take in part of that weight.", "The d shell of Sc is wide enough to take in part of the neighbours' states, so its weight in the filled states and at the Fermi level can be too high."], "caution": "The crystal's structure or ground state is in some doubt; see the notes after the results.", "structure": {"cell": {"a": 3.739, "c": 6.166}, "sites": [["Sc", "1a", 0, 0, 0], ["Cu", "1b", "1/3", "2/3", 0.3586], ["Be", "1c", "2/3", "1/3", 0.6105], ["P", "1b", "1/3", "2/3", 0.7313], ["P", "1c", "2/3", "1/3", 0.2424]], "relaxed_in": "r²SCAN", "starting_structure": "a calculated one from the Open Quantum Materials Database"}, "values": {"filled_shells": {"Sc 3d": {"electrons_per_atom": 1.8, "centre_eV": -3.46, "lower_mark_eV": null, "upper_mark_eV": -1.3}, "Cu 3d": {"electrons_per_atom": 9.7, "centre_eV": -3.99, "lower_mark_eV": -5.4, "upper_mark_eV": -2.2}, "P 3p": {"electrons_per_atom": 4.0, "centre_eV": -4.23, "lower_mark_eV": -6.5, "upper_mark_eV": -1.6}}, "states_at_the_fermi_level_per_eV_per_atom": 0.051, "mean_states_per_eV_per_atom_in_ranges_from_the_fermi_level": {"−1.5 to 0 eV": 0.18, "−0.3 to 0 eV": 0.036, "0 to 0.3 eV": 0.085, "0 to 1.5 eV": 0.35}, "shares_at_the_fermi_level_percent": {"Sc 3d": 47, "P 3p": 27, "Cu 3d": 10, "the rest": 16}, "states_at_the_fermi_level_per_eV_per_atom_of_its_element": {"Sc 3d": 0.12, "Cu 3d": 0.026, "P 3p": 0.034}}, "ground_state": {"method": "r²SCAN", "program": "our DFT code", "energy_above_hull_meV_per_atom": 0, "magnetic_order": "none"}, "notes_on_the_results": {"notes": ["Part of Sc 3d lies far down, among the s bands, which pull its lower mark down to −8.4 eV, so that isn't given as a value.", "Within 1.5 eV of the Fermi level the density of states, per eV and atom and averaged over about 0.1 eV, is highest (0.70) at +1.45 eV. Within 1.5 eV of the Fermi level it is lowest (0.032) at −0.10 eV.", "The remaining notes are on the crystal's structure and ground state.", "The ground state's bands, in r²SCAN, touch or overlap only slightly, and that functional can close a real gap."]}, "run_times": {"this_property": ["Our DFT code, r²SCAN single point with density of states (5 atoms, 726 k-points, 4,400-point k-mesh for the density of states): 67 s on 4 vCPUs (Intel Xeon)."]}}